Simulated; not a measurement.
{"series": "On the (100) face of a rock-salt oxide, a metal atom takes 1 Me₂amd", "what_changes": "the compound", "about": "These values are gathered from the members' own records, and the series may have further members that aren't given here. A pair of members is compared in the methods that have both. The methods disagree on it if two put it in opposite orders, each by more than any stated margin, and it's otherwise too close to tell if one is within that margin. Signs are counted likewise. A percentage is null where the mean size is within the margin. Agreement between methods doesn't show that they're right.", "quantities": [{"quantity": "the energy to take up the last ligand from its acid, in eV", "methods_and_checks": ["A model of a step in thermal atomic layer etching. Materials and reagents are varied systematically, so this pair needn't be a known or workable etch. Each value is the energy of its equation's right side less the left, so a large positive one is a very unfavourable step. What isn't in square brackets is a gas. Each gas is the one written molecule, though some would condense or form dimers, as those of Al and Ga do strongly. Plane-wave PAW DFT, with no zero-point terms. Learned potentials proposed the structures, r²SCAN+rVV10 converged them, and any other method is a single point on those. RPBE has no dispersion term, so can put a state that dispersion binds, as it does a large adsorbed molecule, far too high. This sort missed our check against whether acetylacetone etches oxide powders continuously, a little or not at all, which tests only an order. Over 9 cases, the energy of an atom's whole removal from one flat face in r²SCAN+rVV10 put 7 of 20 like pairs (35%) in the measured order, where the mark was 75% and chance gives 50%. So these energies alone don't tell which oxides an acid etches. No other acid was tested. Split afterwards, 4 of 6 pairs of one valence were right, but only 3 of the other 14. The likely reason is that these energies lack the entropy of the gas that is used up, and so favour a metal that takes more ligands. With two or more ligands on the atom, one search alone can miss a far lower form. "], "members": [{"member": "CoO", "note": "[surface] + H(Me₂amd) → [Co with 1 Me₂amd, 1 H]. Me₂amd is N,N'-dimethylacetamidinate. HSE06-D3(BJ) and rev-vdW-DF2 are less sure here.", "r²SCAN+rVV10": -1.41, "HSE06-D3(BJ)": -1.26, "rev-vdW-DF2": -1.43, "RPBE": 0.04}, {"member": "MgO", "note": "[surface] + H(Me₂amd) → [Mg with 1 Me₂amd, 1 H]. Me₂amd is N,N'-dimethylacetamidinate. By a learned potential, the surface with 1 Me₂amd on its Mg atom and 1 H on its O atoms is metastable by about 0.2 eV.", "r²SCAN+rVV10": -0.93, "HSE06-D3(BJ)": -1.1, "rev-vdW-DF2": -0.69, "RPBE": 0.27, "ωB97M-V": -0.87}, {"member": "NiO", "note": "[surface] + H(Me₂amd) → [Ni with 1 Me₂amd, 1 H]. Me₂amd is N,N'-dimethylacetamidinate. HSE06-D3(BJ) is less sure here.", "r²SCAN+rVV10": -1.38, "HSE06-D3(BJ)": -1.27, "rev-vdW-DF2": -1.21, "RPBE": 0.19, "ωB97M-V": -1.22}], "agreement": {"margin": 0.03, "all methods but RPBE": {"on_each_member's_sign": {"agree": 3, "disagree": 0}, "on_each_pair's_order": {"agree": 2, "disagree": 0, "too_close_to_tell": 1}}, "all methods": {"on_each_member's_sign": {"agree": 0, "disagree": 3}, "on_each_pair's_order": {"agree": 2, "disagree": 0, "too_close_to_tell": 1}}, "HSE06-D3(BJ) against r²SCAN+rVV10": {"on_each_member's_sign": {"agree": 3, "disagree": 0}, "on_each_pair's_order": {"agree": 2, "disagree": 0, "too_close_to_tell": 1}, "mean_difference": 0.03, "mean_absolute_difference_as_percent_of_the_mean_size": 11.6, "mean_absolute_difference_in_changes_between_members_as_percent_of_their_mean_size": 66.7}, "rev-vdW-DF2 against r²SCAN+rVV10": {"on_each_member's_sign": {"agree": 3, "disagree": 0}, "on_each_pair's_order": {"agree": 2, "disagree": 0, "too_close_to_tell": 1}, "mean_difference": 0.13, "mean_absolute_difference_as_percent_of_the_mean_size": 11.6, "mean_absolute_difference_in_changes_between_members_as_percent_of_their_mean_size": 54.2}, "ωB97M-V against r²SCAN+rVV10": {"on_each_member's_sign": {"agree": 2, "disagree": 0}, "on_each_pair's_order": {"agree": 1, "disagree": 0}, "mean_difference": 0.11, "mean_absolute_difference_as_percent_of_the_mean_size": 9.5, "mean_absolute_difference_in_changes_between_members_as_percent_of_their_mean_size": 22.2}, "RPBE against r²SCAN+rVV10": {"on_each_member's_sign": {"agree": 0, "disagree": 3}, "on_each_pair's_order": {"agree": 2, "disagree": 0, "too_close_to_tell": 1}, "mean_difference": 1.41, "mean_absolute_difference_as_percent_of_the_mean_size": 113.4, "mean_absolute_difference_in_changes_between_members_as_percent_of_their_mean_size": 77.1}}}]}